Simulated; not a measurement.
{"formula": "La2ScIn2", "space_group": "C2/m", "property": "magnetic ground state among collinear orders", "method": {"name": "r²SCAN", "program": "dft", "known_error": "On metals with no moment on V to Ni or in an f shell in our tests, it told rightly whether a magnet has a net moment or is an antiferromagnet in 4 of 7, gave moments to 7 of 18 that have no magnetic order, and made weak magnets' moments several times too large. Its competing phases and elements may have used any of our builds. Put on one zero, their energies agreed within 0.13 meV per atom in nine of ten, but about one magnetic run in fifty ended in another state."}, "notes": ["The moments are spins alone, and a site's is that within a sphere whose radius is about 0.4 of its atom's shortest bond.", "A label such as La2 counts that element's sites, in the structure's order.", "The polarisation is averaged over about 0.1 eV.", "r²SCAN can give a metal moments that are too large, or that the real one lacks, and can choose the wrong order."], "caution": "Some of these results are doubtful; see the notes after them.", "structure": {"cell": {"a": 12.547, "b": 4.818, "c": 11.797, "beta": 118.58}, "sites": [["La", "4i", 0.0105, 0, 0.1784], ["La", "4i", 0.1861, 0, 0.6008], ["Sc", "4i", 0.2809, 0, 0.1305], ["In", "4i", 0.3665, 0, 0.9312], ["In", "4i", 0.4835, 0, 0.6151]], "relaxed_in": "r²SCAN", "starting_structure": "a calculated one from the Alexandria database"}, "values": {"magnetic_order": "ferromagnetic", "kind_of_order_is_decided_in_this_method": false, "net_moment_μB_per_formula_unit": 0.31, "magnetisation_T": 0.023, "site_moments_μB": {"La2": 0.13, "Sc": -0.05}, "spin_polarisation_at_fermi_level_percent": 11, "list_of_orders": [{"order": "parallel spins", "energy_meV_per_magnetic_atom": 0}, {"order": "spins opposed in all of the Sc–Sc pairs at 3.69 Å and all of the La2–La2 pairs at 4.10 Å (0.2 μB on Sc)", "energy_meV_per_magnetic_atom": 1.1}, {"order": "parallel spins with another filling of the orbitals", "energy_meV_per_magnetic_atom": 9.9}]}, "ground_state": {"method": "r²SCAN", "program": "dft", "energy_above_hull_meV_per_atom": 45}, "notes_on_the_results": {"notes": ["By their coarse meshes of k-points, the list's energies can be several meV off.", "The magnetic order is undecided, since the lowest states are too close to rank with confidence. One of them has opposed spins and no net moment, and the values are for another.", "This is the lowest state found from 14 collinear starts. The list's distances and energies, per magnetic atom, are from rougher runs with fewer k-points, on the structure relaxed from parallel spins. With the full k-points, and relaxed only where that promised a gain, the best other state lies 1.7 meV per magnetic atom higher. The list leaves out further states, from +10.5 up. The atoms that count as magnetic here are half of the La."]}}